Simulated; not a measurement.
{"formula": "Ta3Nb2Au", "space_group": "P4/mmm", "property": "Bader charges", "method": {"name": "r²SCAN, with Bader's analysis of the density", "program": "our DFT code", "known_error": "In our tests on over 100 crystals, our DFT code's and VASP's mean charges of an element differed by 0.01 e in the median, and by about 0.3 e at most, in perchlorates, where our DFT code's match a calculation with all the electrons."}, "notes": ["Sites are numbered by element in the order of the structure's list, and are given only where an element's atoms differ by 0.05 e or more.", "A Bader charge is not an oxidation state: in a salt it's usually smaller, and in an alloy it also counts how the atoms share the space.", "Our own script averages the atoms' charges, and gives any maximum of the density on a bond between two like atoms of a non-metal or metalloid to those atoms.", "Electrons between the atoms, as in an electride, count as an atom's unless the density has a maximum there.", "The values leave out spin–orbit coupling."], "values": {"mean_charges_e": {"Ta": 0.36, "Nb": 0.16, "Au": -1.4}, "charges_of_unlike_sites_e": {"Ta1": 0.04, "Ta2": 0.51}, "mean_basin_volumes_Å3": {"Ta": 17.4, "Nb": 16.7, "Au": 21.7}}, "structure": {"cell": {"a": 3.354, "c": 9.531}, "sites": [["Ta", "1a", 0, 0, 0], ["Ta", "2g", 0, 0, 0.3289], ["Nb", "2h", 0.5, 0.5, 0.171], ["Au", "1d", 0.5, 0.5, 0.5]], "relaxed_in": "r²SCAN", "starting_structure": "a calculated one from the Alexandria database"}, "ground_state": {"method": "r²SCAN", "program": "our DFT code", "energy_above_hull_meV_per_atom": 63, "magnetic_order": "none"}, "run_times": {"this_property": ["Our DFT code, r²SCAN single point with Bader charges (6 atoms, 864 k-points): 26 s on 4 vCPUs (AMD EPYC)."]}}